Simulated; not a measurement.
{"formula": "Ba2TiS4", "space_group": "Pnma", "property": "Seebeck coefficient against doping and temperature", "of": {"carriers": "holes"}, "method": {"name": "Boltzmann equation at a constant relaxation time, on r²SCAN's bands with spin–orbit coupling and without rVV10", "program": "The DFT code and BoltzTraP2 26.3.1", "known_error": "In our only tests with gaps over 1 eV in r²SCAN, on three oxides and TiCoSb, whose gaps reach 2.2 eV, it fell short of all 14 measured coefficients, typically by a third. Our checks add no k-points between the lines that a note describes, so a value can occasionally be off by several times what they show, above all where many bands cross near an edge, as in a supercell."}, "notes": ["Each mass is that of one parabolic band with as many holes and the same conductivity or Seebeck coefficient.", "The values without an axis are for grains of all orientations side by side.", "While one sign of carrier conducts, the coefficient depends on how the relaxation time changes with energy, and not on its length. The second set of values has scattering in proportion to the density of states, which in doped crystals missed measurements by more, nearly always falling short, and sometimes had the wrong sign.", "The highest power factor is sought among the dopings of 10¹⁷ to 10²¹ per cm³ that give the coefficient the carriers' own sign, and leave the Fermi level within 0.5 eV of the gap.", "Doping only moves the Fermi level in the static crystal's bands, which is crude at 10²¹ per cm³. Phonon drag and polarons are left out, and whether the crystal can be so doped or so heated isn't calculated.", "The remaining notes are on the crystal's structure and ground state.", "The gap in r²SCAN+rVV10 is typically 20 to 30% too narrow, by our tests."], "caution": "The crystal's structure or ground state is in some doubt; see the notes after the results.", "values": {"net_doping_per_cm3": [1e+18, 1e+19, 1e+20, 1e+21], "seebeck_coefficient_microvolt_per_K": {"300 K": [558, 363, 194, 95], "600 K": [701, 503, 311, 142], "900 K": [754, 556, 359, 169]}, "seebeck_coefficient_with_scattering_by_density_of_states_microvolt_per_K": {"300 K": [472, 275, 91, 28], "600 K": [588, 390, 199, 62], "900 K": [662, 464, 269, 100]}, "seebeck_coefficient_by_axis_microvolt_per_K": {"a": {"300 K": [576, 382, 222, 107], "600 K": [722, 524, 331, 148], "900 K": [762, 563, 366, 169]}, "b": {"300 K": [544, 348, 174, 88], "600 K": [685, 488, 297, 138], "900 K": [748, 550, 354, 170]}, "c": {"300 K": [592, 398, 232, 94], "600 K": [719, 521, 326, 141], "900 K": [760, 562, 364, 168]}}, "conductivity_over_relaxation_time_1e18_per_ohm_m_s": {"300 K": [0.024, 0.24, 2.2, 16], "600 K": [0.017, 0.17, 1.6, 13], "900 K": [0.013, 0.13, 1.2, 11]}, "conductivity_over_relaxation_time_by_axis_1e18_per_ohm_m_s": {"a": {"300 K": [0.014, 0.14, 1.3, 13], "600 K": [0.012, 0.12, 1.2, 11], "900 K": [0.0096, 0.096, 0.95, 8.6]}, "b": {"300 K": [0.047, 0.46, 4.1, 23], "600 K": [0.028, 0.28, 2.7, 20], "900 K": [0.02, 0.2, 2.0, 17]}, "c": {"300 K": [0.012, 0.12, 1.2, 11], "600 K": [0.01, 0.1, 1.0, 9.0], "900 K": [0.0082, 0.082, 0.81, 7.2]}}, "fermi_level_below_the_valence_band_top_eV": {"300 K": [-0.1, -0.04, 0.04, 0.14], "600 K": [-0.28, -0.16, -0.04, 0.11], "900 K": [-0.49, -0.31, -0.13, 0.07]}, "conductivity_mass_in_electron_masses": {"300 K": [1.2, 1.2, 1.3, 1.8], "600 K": [1.7, 1.7, 1.7, 2.1], "900 K": [2.2, 2.2, 2.3, 2.6]}, "seebeck_mass_in_electron_masses": {"300 K": [1.6, 1.7, 2.0, 3.4], "600 K": [2.5, 2.5, 2.6, 2.8], "900 K": [2.5, 2.5, 2.5, 2.4]}, "highest_power_factor_over_relaxation_time_1e10_W_per_m_K2_s": {"300 K": 14, "600 K": 27, "900 K": 31}, "doping_at_that_power_factor_per_cm3": {"300 K": 7e+20, "600 K": 7e+20, "900 K": 8e+20}, "seebeck_coefficient_at_that_power_factor_microvolt_per_K": {"300 K": 111, "600 K": 163, "900 K": 185}, "gap_of_these_bands_eV": 2.42}, "structure": {"cell": {"a": 9.083, "b": 6.815, "c": 12.329}, "sites": [["Ba", "4c", 0.0246, 0.25, 0.1734], ["Ba", "4c", 0.367, 0.25, 0.9168], ["Ti", "4c", 0.2721, 0.25, 0.5737], ["S", "4c", 0.0187, 0.25, 0.9067], ["S", "4c", 0.1927, 0.25, 0.4009], ["S", "8d", 0.1672, 0.5096, 0.6503]], "relaxed_in": "r²SCAN+rVV10", "starting_structure": "a measured one from the Crystallography Open Database"}, "ground_state": {"method": "r²SCAN+rVV10", "program": "dft", "energy_above_hull_meV_per_atom": 0, "magnetic_order": "none"}, "notes_on_the_results": {"notes": ["The bands have a gap of 2.42 eV, against a gap of 2.42 eV without spin–orbit coupling.", "The sums count the calculated bands' states within 1.2 eV of the band edges, with BoltzTraP2's limit on the Fermi function's argument (fd._FD_XMAX) set to 60. For the second set, our script finds the mean squared velocity at each energy in bins of 0.005 meV, on up to eight randomly shifted k-meshes.", "BoltzTraP2 interpolated the bands from 261 k-points that symmetry leaves distinct, and misses further points near the edges by about 3 meV. The crystal's lattice planes lie up to 12.3 Å apart, so each k-point near a band edge was put on a line of 16 across the zone, at right angles to those planes. As a check, the sums were repeated with lines of half as many, and with a Fourier series that is smoother from one line to the next, each time with other random shifts. That changes the given tables of Seebeck coefficients and conductivities by 5% or less, with a coefficient's size taken as at least 86 μV/K and at most 500.", "The remaining notes are on the crystal's structure and ground state.", "Learned potentials relaxed some other structures of this formula and put them higher, and DFT didn't calculate them, so one may still be lower."]}, "run_times": {"this_property": ["r²SCAN single point (28 atoms, 18 k-points): 20 s on 4 vCPUs (AMD EPYC).", "r²SCAN single point (28 atoms, 48 k-points): 13 s on 16 vCPUs (AMD EPYC).", "r²SCAN single point with band energies, 2 runs (28 atoms, 18 k-points): 13 s (bands at 19 k-points) and 23 s (bands at 44 k-points) on 16 vCPUs (AMD EPYC).", "r²SCAN+SOC single point with band energies, 3 runs (28 atoms, 18 k-points): from 17 s (bands at 8 k-points) to 99 s (bands at 63 k-points) on 16 vCPUs (AMD EPYC), summing to 2.6 min.", "r²SCAN+SOC single point with band energies, 2 runs (28 atoms, 18 k-points, bands at 102 k-points): 2.1 to 6.5 min each on 16 vCPUs (Intel Xeon).", "BoltzTraP2, band interpolation and Boltzmann transport, 3 runs (28 atoms, 32 bands): from 12 s (144 irreducible k-points) to 17 s (261 irreducible k-points) on 4 vCPUs (AMD EPYC), summing to 44 s.", "Together these used 3.2 vCPU-hours."]}}